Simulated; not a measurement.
{"formula": "Sr3Pd3Ga2", "space_group": "Cmcm", "property": "optical response and colour of a metal", "method": {"name": "r²SCAN", "program": "dft", "known_error": "In our tests on 21 metals, its reflectance near 633 nm missed the measured one by 4 percentage points in the median, but by 19 to 28 in copper, TiN and AuAl₂, and in an earlier test by 38 in VN."}, "notes": ["The spectrum is that of independent particles, without local fields or spin–orbit coupling. The free electrons' damping isn't calculated, but taken as 0.1 eV. The transitions between bands are smeared by 0.1 eV, and their lifetimes, which would smooth peaks and dips, are left out.", "A reflectance is a flat surface's at normal incidence, and the colour is that of its mirror reflection in daylight. They and ε are means over polarisations. The film is free-standing and has that mean ε, and the sunlight is AM1.5G. The sphere is far smaller than the wavelength, and a value for a range is a mean over photon energy.", "The lowest plasmon is taken as the first energy at which ε₁ rises through zero with an ε₂ under 2, or under 5 if that zero is sharp. The strongest peak of energy loss can lie far higher. Over 8 eV ε₁ often grazes zero, so the plasmon can be many eV wide, and another zero could have counted. Its energy hasn't been tested against measurement."], "caution": "The crystal's structure or ground state is in some doubt; see the notes after the results.", "values": {"unscreened_plasma_energy_of_free_electrons_eV": 3.02, "least_unscreened_plasma_energy_over_polarisations_eV": 1.94, "polarisation_of_plasmon_and_onset": "along a", "lowest_plasmon_eV": 10.98, "interband_onset_eV": null, "reflectance_percent": {"450 nm": 48, "550 nm": 58, "633 nm": 61, "650 nm": 62}, "permittivity_at_633_nm": {"ε1": -7.2, "ε2": 13}, "interband_ε2": {"0.5 eV": 83, "0.75 eV": 46, "1 eV": 36, "1.25 eV": 27, "1.5 eV": 20, "2 eV": 12, "3 eV": 7.4, "5 eV": 3.4}, "plasmonic_quality_−ε1/ε2_at_633_nm": 0.56, "colour_CIELAB": {"L*": 81, "a*": -1, "b*": 9, "C*": 9}, "sunlight_absorbed_by_an_opaque_piece_percent": 38, "daylight_through_a_10_nm_film_percent": 37, "width_of_hyperbolic_range_eV": 0.0, "absorption_of_a_small_sphere_in_water_um2_per_um3": {"400 to 700 nm": 29, "700 to 1350 nm": 5.3}, "mean_interband_ε2_from_800_to_2500_nm": 39}, "structure": {"cell": {"a": 4.456, "b": 11.471, "c": 15.093}, "sites": [["Sr", "4c", 0, 0.1298, 0.25], ["Sr", "8f", 0, 0.4169, 0.1079], ["Pd", "4c", 0, 0.8095, 0.25], ["Pd", "8f", 0, 0.1274, 0.0374], ["Ga", "8f", 0, 0.2879, 0.5911]], "relaxed_in": "r²SCAN", "starting_structure": "a calculated one from the Alexandria database"}, "ground_state": {"method": "r²SCAN", "program": "dft", "energy_above_hull_meV_per_atom": 44, "magnetic_order": "none"}, "notes_on_the_results": {"notes": ["The free electrons' plasma energy is 3.02 eV (3.6 along a, 1.9 along b and 3.2 along c). The plasmon is given for light polarised along a, where the crystal conducts best. That polarisation's ε₁ first rises through zero at 5.94 eV, but with an ε₂ of 2.6 that is too damped to count as a plasmon. With such a loss a zero counts only if its width is under a fifth of its energy, and this one's width is 2.91 eV. The lowest zero that is sharp, or has little loss, is the plasmon at 10.98 eV. By axis, the lowest plasmons are: none under 8 eV (a zero at 5.94 eV is too damped) along a, none under 8 eV (a zero at 0.24 eV is too damped) along b and 6.58 eV along c.", "For light polarised along a, the ε₂ of the transitions between bands is already over 1 at 0.3 eV, the lowest energy that is looked at, so no onset is given. A clear window, in which it stays under 1 just above the plasmon, is looked for only where the plasmon lies under 5 eV.", "At 633 nm, depending on the polarisation, it reflects 61% along a, 58% along b and 64% along c, a contrast of 7 points by the unrounded values.", "The absorption of a small sphere of it in water has no strong, clear peak between 0.5 and 5 eV, but rises to 108 μm² per μm³ by 5 eV. The sphere's plasmon needs ε₁ near −3.5 and a small ε₂.", "From 5.60 eV to 6.59 eV, ε₁ is negative for one polarisation and positive for another, and that is the widest of several such stretches. But to count as hyperbolic it has to be larger in size than ε₂ in both, and no such range is 0.05 eV wide. Within that stretch it comes nearest at 6.36 eV, where ε is −0.38 + 2.4i along a, 0.40 + 2.5i along b and −0.23 + 2.0i along c.", "The remaining notes are on the crystal's structure and ground state.", "The crystal lies 44 meV per atom above another structure of this formula, one from Alexandria in space group Pnma."]}, "run_times": {"this_property": ["r²SCAN single point with independent-particle optics (16 atoms, 160 k-points, 40-point k-mesh for the optics, 279 bands, k·p interpolation between the k-points): 42 s on 16 vCPUs (AMD EPYC)."]}}